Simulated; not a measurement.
{"formula": "CdBeSe2", "space_group": "Pmn2_1", "property": "Pockels effect", "method": {"name": "r²SCAN perturbation theory for χ⁽²⁾, the Raman tensors, the Born charges and the vibrations at Γ, in a clamped cell at 0 K and at low optical frequency", "program": "The DFT code, with our own scripts for combining those by Veithen, Gonze and Ghosez's formula", "known_error": "In our tests on ten bulk crystals with gaps over 1.5 eV in r²SCAN, a main entry was typically 16% from the measured one and 0.6 to 1.3 times it, but three or four times off against films of AlN and GaN, and other entries were rougher."}, "notes": ["r is in Voigt's notation, with x, y and z along a, b and c. Symmetry gives the entries that aren't listed, and all change sign in the inverted crystal.", "Each largest value is over all polarisations of the light and directions of the field. The field's sense, which isn't given, is the one that makes r positive, and its parts' signs follow that.", "A field E changes the refractive index n by −n³rE/2.", "A direction in square brackets is a lattice vector's.", "The remaining notes are on the crystal's structure and ground state.", "The gap in r²SCAN is typically 20 to 30% too narrow, by our tests."], "values": {"largest_r_pm_per_V": 2.25, "largest_n3r_pm_per_V": 35.8, "largest_n3r_over_the_permittivity_along_the_field_pm_per_V": 3.84, "of_the_largest_r": {"light_polarised": "along [011]", "field": "at θ = 49° from z and φ = 90° from x", "electrons_part_pm_per_V": 2.06, "ions_part_pm_per_V": 0.19, "clamped_permittivity_along_the_field": 9.4, "vibrations_that_give_most": [{"frequency_cm-1": 117, "part_pm_per_V": 0.28, "kinetic_energy": "60% on Se and 34% on Cd"}, {"frequency_cm-1": 473, "part_pm_per_V": -0.25, "kinetic_energy": "94% on Be"}, {"frequency_cm-1": 166, "part_pm_per_V": 0.25, "kinetic_energy": "94% on Se"}]}, "r_pm_per_V": {"r23": -1.93, "r42": -1.82, "r51": 1.36, "r13": 1.09, "r33": -0.48}, "electrons_parts_pm_per_V": {"r23": -1.67, "r42": -1.78, "r51": 1.2, "r13": 1.23, "r33": -0.28}, "ions_parts_pm_per_V": {"r23": -0.26, "r42": -0.04, "r51": 0.17, "r13": -0.13, "r33": -0.2}, "refractive_indices_for_light_polarised": {"along a": 2.43, "along b": 2.544, "along c": 2.463}}, "structure": {"cell": {"a": 3.918, "b": 8.101, "c": 5.614}, "sites": [["Cd", "2a", 0, 0.1479, 0], ["Be", "2a", 0, 0.6087, 0.001], ["Se", "2a", 0, 0.4086, 0.2799], ["Se", "2a", 0, 0.8492, 0.1897]], "relaxed_in": "r²SCAN", "starting_structure": "a calculated one from the Alexandria database"}, "ground_state": {"method": "r²SCAN", "program": "dft", "energy_above_hull_meV_per_atom": 57, "magnetic_order": "none"}, "notes_on_the_results": {"notes": ["The electrons' response keeps r²SCAN's own gap, which is about 1.9 eV on its k-mesh, though a mesh can miss the band edges. The cell is clamped, as above its acoustic resonances, so the part that a piezoelectric strain adds is left out.", "The product n³r is largest for about the same light and field as r.", "The ratio of n³r to the clamped permittivity along the field is largest for about the same light and field as r."]}, "run_times": {"this_property": ["r²SCAN DFPT Raman tensors and χ⁽²⁾ with their ground state (8 atoms, 72 k-points, 440-point k-mesh for the density and further k-points of its own for the field's response): 4.9 min on 16 vCPUs (Intel Xeon).", "r²SCAN DFPT Γ-point phonons, permittivity and Born charges with their ground state (8 atoms, 96 k-points, further k-points of its own for the field's response): 57 s on 16 vCPUs (Intel Xeon).", "Together these used 93 vCPU-minutes."]}}